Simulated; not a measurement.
{"material": "amorphous Ge₇S₅₅Te₃₈", "nominal_atomic_percent": {"Ge": 7.0, "S": 55.0, "Te": 38.0}, "how_its_cells_were_made": "A learned potential (a NEP) cooled 6 melts of about 100 atoms (starting temperature 1200 K) at 0.7 K/ps, under 0.3 GPa, and another, PET-MAD, annealed them. VASP, in r²SCAN+rVV10 without spin, then relaxed each glass's atoms and volume at 0 K. The melts were cooled under a load, which was chosen to bring six trial glasses near their measured densities. So fast a quench leaves more disorder than a real glass has, and the composition may really crystallise or unmix.", "cell": "Number 2 of 6. One cell's values scatter about the glass's.", "atoms_in_the_cell": {"Ge": 7, "S": 55, "Te": 38}, "structure": {"method": "A learned potential's quench, last relaxed in r²SCAN+rVV10 by our DFT code.", "cubic_cell_side_angstrom": 14.388, "positions_angstrom": {"Ge": [[0.49, 3.34, 5.01], [9.49, 3.26, 2.46], [12.74, 5.56, 6.56], [6.7, 0.82, 2.4], [9.54, 0.62, 0.27], [11.53, 2.53, 5.36], [3.85, 3.9, 4.66]], "S": [[6.92, 10.86, 3.72], [0.81, 2.54, 7.05], [6.76, 14.11, 4.4], [4.61, 1.27, 1.9], [12.18, 3.51, 0.24], [1.57, 8.11, 6.82], [10.34, 7.2, 7.87], [12.94, 10.26, 5.93], [7.31, 2.95, 2.6], [4.79, 5.21, 3.1], [2.76, 13.94, 5.21], [5.1, 9.37, 6.62], [1.84, 8.89, 10.37], [7.97, 6.75, 4.68], [10.49, 8.0, 13.13], [6.12, 6.16, 11.5], [5.07, 2.25, 5.55], [9.59, 0.97, 7.65], [11.01, 1.21, 9.09], [13.89, 4.44, 0.5], [13.34, 1.92, 4.21], [10.58, 0.55, 5.89], [10.21, 6.6, 2.18], [6.88, 10.82, 12.73], [13.74, 4.17, 11.57], [8.06, 12.57, 4.04], [7.6, 14.01, 0.76], [14.38, 13.17, 12.17], [8.7, 7.74, 2.98], [1.64, 2.23, 10.12], [11.78, 6.56, 12.51], [11.91, 3.62, 7.27], [6.98, 6.26, 13.3], [6.94, 11.36, 9.09], [8.59, 8.35, 10.4], [3.65, 12.76, 6.72], [0.32, 0.71, 12.61], [10.27, 4.09, 4.38], [13.65, 6.27, 8.47], [3.11, 5.22, 6.25], [10.55, 1.32, 2.17], [13.22, 10.03, 12.18], [9.22, 2.36, 13.4], [9.71, 13.29, 11.85], [14.11, 5.44, 4.81], [11.2, 7.11, 6.01], [10.71, 13.34, 13.68], [2.12, 2.92, 3.59], [9.4, 5.08, 1.07], [2.66, 5.12, 11.24], [5.15, 0.76, 9.33], [6.19, 10.95, 1.84], [4.65, 8.68, 8.46], [14.13, 2.97, 9.92], [2.65, 5.64, 9.3]], "Te": [[7.21, 3.37, 5.88], [14.14, 8.01, 11.49], [2.97, 14.11, 8.58], [12.39, 8.34, 8.97], [10.17, 11.54, 8.71], [2.84, 3.46, 8.09], [0.99, 10.01, 8.39], [7.86, 3.01, 10.3], [3.27, 12.82, 3.17], [11.67, 13.49, 10.21], [14.25, 13.14, 8.49], [5.0, 3.94, 11.29], [13.68, 6.98, 0.7], [10.63, 10.8, 5.46], [5.09, 2.56, 14.08], [14.21, 12.32, 5.86], [5.79, 13.69, 11.14], [5.6, 7.82, 0.39], [3.06, 6.83, 13.96], [9.92, 4.96, 11.18], [11.61, 2.94, 12.2], [2.96, 9.14, 5.25], [1.17, 0.94, 0.57], [1.4, 10.82, 2.77], [4.62, 10.87, 9.79], [10.77, 10.34, 2.71], [3.76, 13.98, 13.05], [7.06, 4.71, 8.24], [1.65, 6.85, 2.01], [2.43, 3.31, 14.31], [7.98, 10.07, 0.27], [10.57, 9.71, 11.3], [4.76, 9.41, 12.47], [8.09, 9.37, 8.3], [14.19, 11.97, 0.84], [2.16, 11.82, 12.52], [12.06, 12.76, 2.39], [5.57, 7.05, 4.5]]}}, "density": {"method": "The volume that VASP's r²SCAN+rVV10 gave after the learned potential's quench.", "known_error": "It was about 4% under the measured density in 32 chalcogenide glasses and films.", "g_per_cm3": 3.97}, "thermal_conductivity": {"method": "Calculated by the harmonic theory of Allen and Feldman, in r²SCAN+rVV10 without spin, by our plane-wave PAW DFT code. That relaxed the cell's atoms again at its volume, to 0.003 eV/Å, and found its force constants by perturbation theory, at 300 eV and Γ. They were interpolated to 4×4×4 wavevectors, with the long-ranged forces of the Born charges. A mode's diffusivity sums its couplings to the others by the heat flux, and we gave that sum's delta function a Gaussian's standard deviation of 0.43 meV, which is four spacings of the lower half of the modes. The modes have Bose–Einstein statistics, and the structure is frozen at every temperature. Anharmonicity, the long free paths of sound waves, any electrons' heat and a film's interfaces are left out.", "known_error": "It usually reads low, and it failed its check on changes. For about 35 chalcogenide glasses and films at room temperature, it gave a median of about 0.75 of the measured value, and 0.6 to 1.15 for eight in ten. Most bulk selenides read about 0.7, as did Ge₂Sb₂Te₅, the best-measured film, while one laboratory's films and two Te-rich glasses mostly read high. It followed the changes among bulk Ge–Ga–Se glasses, but among like tellurides it did worse than assuming none. Other temperatures are unchecked, and many such glasses soften or crystallise below 600 K.", "at_300_k_w_per_m_k": 0.14, "along_x_y_and_z_at_300_k_w_per_m_k": [0.162, 0.116, 0.143], "by_temperature_w_per_m_k": {"100 K": 0.127, "150 K": 0.135, "200 K": 0.138, "250 K": 0.14, "300 K": 0.14, "400 K": 0.142, "500 K": 0.142, "600 K": 0.142}}, "dielectric_response": {"method": "Perturbation theory in r²SCAN+rVV10 by our DFT code, on one shifted k-point, with the ions' part from the harmonic modes at Γ. One soft mode can dominate that part in a cell.", "known_error": "These weren't checked against measurements, and defect levels in a quenched cell's gap can inflate them. In 99 chalcogenide cells the electronic constant was a median 6% above that of a method in VASP, and the static one 9%. In this cell, the program warned that the k-points may be too few for this response.", "electronic_dielectric_constant": 9.76, "static_dielectric_constant": 16.8, "mean_born_charges_e": {"Ge": 3.1, "S": -1.02, "Te": 0.91}}, "run_times": ["r²SCAN+rVV10 relaxation, perturbation theory with a field and Allen–Feldman sums in our DFT code (100 atoms): 832 s on 16 vCPUs (AMD EPYC)."]}